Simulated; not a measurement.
{"formula": "AgAuV2S4", "space_group": "P-3m1", "property": "magnetic ground state among collinear orders", "method": {"name": "r²SCAN", "program": "dft", "known_error": "On insulators without a U in our tests, it told rightly whether a magnet has a net moment or is an antiferromagnet in 124 of 135, missed measured ordered moments by 0.4 μB on average, and gave an order to 9 of 22 that really have none. Its competing phases and elements may have used one too. Put on one zero, their energies agreed within 0.13 meV per atom in nine of ten, but about one magnetic run in fifty ended in another state."}, "notes": ["The moments are spins alone, and a site's is that within a sphere whose radius is about 0.4 of its atom's shortest bond.", "A label such as S1 counts that element's sites, in the structure's order.", "The values with spin–orbit coupling rest on a further run, with no atom moved and the spins started along c. All the others leave it out."], "caution": "Some of these results are doubtful; see the notes after them.", "values": {"magnetic_order": "antiferromagnetic", "kind_of_order_is_decided_in_this_method": true, "net_moment_μB_per_formula_unit": 0.0, "site_moments_μB": {"V": [0.82, -0.82], "S1": [0.03, -0.03], "S2": [0.03, -0.03]}, "with_spin_orbit": {"sizes_of_spin_moments_μB": {"V": 0.81}}, "without_it_on_the_same_k_points": {"sizes_of_spin_moments_μB": {"V": 0.82}}, "list_of_orders": [{"order": "the ground state's order (spins opposed in 2/3 of the V–V pairs at 3.22 Å, 2/3 at 5.57 Å, 2/3 at 7.74 Å and 2/3 at 7.89 Å)", "energy_meV_per_magnetic_atom": -13.8}, {"order": "spins opposed in 2/3 of the V–V pairs at 3.22 Å, 2/3 at 5.57 Å, 1/3 at 7.74 Å and 2/3 at 7.89 Å (0.6 μB on V)", "energy_meV_per_magnetic_atom": -12.7}, {"order": "spins opposed in 2/3 of the V–V pairs at 3.22 Å, 2/3 at 5.57 Å, 2/3 at 7.74 Å and 1/3 at 7.89 Å (0.6 μB on V)", "energy_meV_per_magnetic_atom": -12.5}, {"order": "spins opposed in 2/3 of the V–V pairs at 3.22 Å, 2/3 at 5.57 Å, 1/3 at 7.74 Å and 1/3 at 7.89 Å (0.6 μB on V)", "energy_meV_per_magnetic_atom": -11.5}, {"order": "no moments", "energy_meV_per_magnetic_atom": 0}]}, "structure": {"cell": {"a": 3.25, "c": 15.154}, "sites": [["Ag", "1a", 0, 0, 0], ["Au", "1b", 0, 0, 0.5], ["V", "2d", "1/3", "2/3", 0.2524], ["S", "2c", 0, 0, 0.1581], ["S", "2c", 0, 0, 0.3465]], "relaxed_in": "r²SCAN", "starting_structure": "a calculated one from the Open Quantum Materials Database"}, "ground_state": {"method": "r²SCAN", "program": "dft", "energy_above_hull_meV_per_atom": 4}, "notes_on_the_results": {"notes": ["By their coarse meshes of k-points, the list's energies can be several meV off.", "Spins are opposed in 2/3 of the V–V pairs at 3.25 Å. The spins form alternating (110) layers, 1.6 Å apart.", "This is the lowest state found from 11 collinear starts. The list's distances and energies, per V, are from rougher runs with fewer k-points, on the structure relaxed from parallel spins. With the two compared states relaxed and with the full k-points, this state lies 21 meV per V below the state without moments. The list leaves out further states, from −2.5 up.", "In its magnetic order, a distortion strains the crystal by up to 0.5% and shifts atoms by up to 0.04 Å, which is averaged out in the structure that is given.", "Calculated moments can open a gap as narrow as this crystal's in one that is really a metal, as r²SCAN's do in TaSe₂, though a real gap may also be wider."]}}